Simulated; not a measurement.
{"series": "The ions of OsClₙ, in the gas", "what_changes": "the number of Cl ligands, n", "about": "These values are gathered from the members' own records, and the series may have further members that aren't given here. A pair of members is compared in the methods that have both. The methods disagree on it if two put it in opposite orders, each by more than any stated margin, and it's otherwise too close to tell if one is within that margin. Signs are counted likewise. A percentage is null where the mean size is within the margin. Agreement between methods doesn't show that they're right.", "quantities": [{"quantity": "the vertical ionisation energy, in eV", "methods_and_checks": ["Single points in PySCF, in a triple-zeta basis with diffuse functions (quadruple zeta for CCSD(T)), on ωB97X-D3(BJ) structures, with a shared spin–orbit shift and, unless the value is vertical, zero-point energy. A member may never have been made. The check that follows covers only the members that are marked as within it. On 24 measured vertical ionisation energies of transition metals' compounds (d⁰ and d¹⁰ halides and oxides, metallocenes and two carbonyls), ωB97M-V is off by a mean of 0.22 eV (2.3%), which passes the limit of 5% that was set beforehand, as do its trends."], "members": [{"member": "OsCl", "note": "The spin–orbit shift, which is only rough for a transition metal's ions, is 0.31 eV for this value.", "ωB97M-V": 8.62, "PBE0-D3(BJ)": 8.5, "r²SCAN-D4": 8.65, "B2GP-PLYP-D3(BJ)": 8.61, "CCSD(T)": 8.59}, {"member": "OsCl3", "ωB97M-V": 9.47, "PBE0-D3(BJ)": 9.2, "r²SCAN-D4": 9.1, "B2GP-PLYP-D3(BJ)": 9.26, "CCSD(T)": 9.32}, {"member": "OsCl4", "note": "The methods disagree on the spin of OsCl4: the singlet is lower in B2GP-PLYP-D3(BJ), by up to 0.04 eV. The relaxed OsCl4 is taken as the quintet in every method.", "ωB97M-V": 10.06, "PBE0-D3(BJ)": 9.79, "r²SCAN-D4": 9.46, "B2GP-PLYP-D3(BJ)": 9.67, "CCSD(T)": 9.82}], "agreement": {"margin": 0.05, "all methods": {"on_each_member's_sign": {"agree": 3, "disagree": 0}, "on_each_pair's_order": {"agree": 3, "disagree": 0}}, "PBE0-D3(BJ) against ωB97M-V": {"on_each_member's_sign": {"agree": 3, "disagree": 0}, "on_each_pair's_order": {"agree": 3, "disagree": 0}, "mean_difference": -0.22, "mean_absolute_difference_as_percent_of_the_mean_size": 2.3, "mean_absolute_difference_in_changes_between_members_as_percent_of_their_mean_size": 10.4}, "r²SCAN-D4 against ωB97M-V": {"on_each_member's_sign": {"agree": 3, "disagree": 0}, "on_each_pair's_order": {"agree": 3, "disagree": 0}, "mean_difference": -0.313, "mean_absolute_difference_as_percent_of_the_mean_size": 3.6, "mean_absolute_difference_in_changes_between_members_as_percent_of_their_mean_size": 43.8}, "B2GP-PLYP-D3(BJ) against ωB97M-V": {"on_each_member's_sign": {"agree": 3, "disagree": 0}, "on_each_pair's_order": {"agree": 3, "disagree": 0}, "mean_difference": -0.203, "mean_absolute_difference_as_percent_of_the_mean_size": 2.2, "mean_absolute_difference_in_changes_between_members_as_percent_of_their_mean_size": 26.4}, "CCSD(T) against ωB97M-V": {"on_each_member's_sign": {"agree": 3, "disagree": 0}, "on_each_pair's_order": {"agree": 3, "disagree": 0}, "mean_difference": -0.14, "mean_absolute_difference_as_percent_of_the_mean_size": 1.5, "mean_absolute_difference_in_changes_between_members_as_percent_of_their_mean_size": 14.6}}}, {"quantity": "the adiabatic ionisation energy, in eV", "methods_and_checks": ["Single points in PySCF, in a triple-zeta basis with diffuse functions (quadruple zeta for CCSD(T)), on ωB97X-D3(BJ) structures, with a shared spin–orbit shift and, unless the value is vertical, zero-point energy. A member may never have been made. Each ion has the lowest form that any start reached. Other isomers weren't searched for, and may lie lower. The check that follows covers only the members that are marked as within it. On 23 measured adiabatic ionisation energies of transition metals' compounds (small oxides, carbonyls, Cp compounds and three monofluorides), ωB97M-V is off by a mean of 0.22 eV (2.9%), which passes the limit of 5% that was set beforehand, as do its trends."], "members": [{"member": "OsCl", "note": "The spin–orbit shift, which is only rough for a transition metal's ions, is 0.32 eV for this value.", "ωB97M-V": 8.62, "PBE0-D3(BJ)": 8.49, "r²SCAN-D4": 8.63, "B2GP-PLYP-D3(BJ)": 8.6, "CCSD(T)": 8.59}, {"member": "OsCl3", "ωB97M-V": 8.92, "PBE0-D3(BJ)": 8.74, "r²SCAN-D4": 8.57, "B2GP-PLYP-D3(BJ)": 8.64, "CCSD(T)": 8.83}, {"member": "OsCl4", "note": "The methods disagree on the spin of OsCl4: the singlet is lower in B2GP-PLYP-D3(BJ), by up to 0.04 eV. The relaxed OsCl4 is taken as the quintet in every method.", "ωB97M-V": 9.13, "PBE0-D3(BJ)": 8.94, "r²SCAN-D4": 8.72, "B2GP-PLYP-D3(BJ)": 8.73, "CCSD(T)": 9.05}], "agreement": {"margin": 0.05, "all methods": {"on_each_member's_sign": {"agree": 3, "disagree": 0}, "on_each_pair's_order": {"agree": 2, "disagree": 1}}, "PBE0-D3(BJ) against ωB97M-V": {"on_each_member's_sign": {"agree": 3, "disagree": 0}, "on_each_pair's_order": {"agree": 3, "disagree": 0}, "mean_difference": -0.167, "mean_absolute_difference_as_percent_of_the_mean_size": 1.9, "mean_absolute_difference_in_changes_between_members_as_percent_of_their_mean_size": 11.8}, "r²SCAN-D4 against ωB97M-V": {"on_each_member's_sign": {"agree": 3, "disagree": 0}, "on_each_pair's_order": {"agree": 2, "disagree": 1}, "mean_difference": -0.25, "mean_absolute_difference_as_percent_of_the_mean_size": 2.9, "mean_absolute_difference_in_changes_between_members_as_percent_of_their_mean_size": 82.4}, "B2GP-PLYP-D3(BJ) against ωB97M-V": {"on_each_member's_sign": {"agree": 3, "disagree": 0}, "on_each_pair's_order": {"agree": 2, "disagree": 0, "too_close_to_tell": 1}, "mean_difference": -0.233, "mean_absolute_difference_as_percent_of_the_mean_size": 2.6, "mean_absolute_difference_in_changes_between_members_as_percent_of_their_mean_size": 74.5}, "CCSD(T) against ωB97M-V": {"on_each_member's_sign": {"agree": 3, "disagree": 0}, "on_each_pair's_order": {"agree": 3, "disagree": 0}, "mean_difference": -0.0667, "mean_absolute_difference_as_percent_of_the_mean_size": 0.7, "mean_absolute_difference_in_changes_between_members_as_percent_of_their_mean_size": 11.8}}}, {"quantity": "the adiabatic electron affinity, in eV", "methods_and_checks": ["Single points in PySCF, in a triple-zeta basis with diffuse functions (quadruple zeta for CCSD(T)), on ωB97X-D3(BJ) structures, with a shared spin–orbit shift and, unless the value is vertical, zero-point energy. A member may never have been made. Each ion has the lowest form that any start reached. Other isomers weren't searched for, and may lie lower. The check that follows covers only the members that are marked as within it. On 36 measured adiabatic electron affinities of transition metals' compounds (mostly oxides and carbonyls, with only two halides), ωB97M-V is off by a mean of 0.20 eV (9.8%), which passes the limit of 12% that was set beforehand, as do its trends."], "members": [{"member": "OsCl", "note": "The spin–orbit shift, which is only rough for a transition metal's ions, is 0.30 eV for this value.", "ωB97M-V": 1.72, "PBE0-D3(BJ)": 1.73, "r²SCAN-D4": 1.77, "B2GP-PLYP-D3(BJ)": 1.75, "CCSD(T)": 1.91}, {"member": "OsCl3", "ωB97M-V": 3.09, "PBE0-D3(BJ)": 2.86, "r²SCAN-D4": 2.68, "B2GP-PLYP-D3(BJ)": 2.89, "CCSD(T)": 3.05}, {"member": "OsCl4", "note": "The methods disagree on the spin of OsCl4: the singlet is lower in B2GP-PLYP-D3(BJ), by up to 0.04 eV. The relaxed OsCl4 is taken as the quintet in every method.", "ωB97M-V": 4.21, "PBE0-D3(BJ)": 3.89, "r²SCAN-D4": 3.79, "B2GP-PLYP-D3(BJ)": 4.02, "CCSD(T)": 4.14}], "agreement": {"margin": 0.05, "all methods": {"on_each_member's_sign": {"agree": 3, "disagree": 0}, "on_each_pair's_order": {"agree": 3, "disagree": 0}}, "PBE0-D3(BJ) against ωB97M-V": {"on_each_member's_sign": {"agree": 3, "disagree": 0}, "on_each_pair's_order": {"agree": 3, "disagree": 0}, "mean_difference": -0.18, "mean_absolute_difference_as_percent_of_the_mean_size": 6.2, "mean_absolute_difference_in_changes_between_members_as_percent_of_their_mean_size": 13.3}, "r²SCAN-D4 against ωB97M-V": {"on_each_member's_sign": {"agree": 3, "disagree": 0}, "on_each_pair's_order": {"agree": 3, "disagree": 0}, "mean_difference": -0.26, "mean_absolute_difference_as_percent_of_the_mean_size": 9.8, "mean_absolute_difference_in_changes_between_members_as_percent_of_their_mean_size": 18.9}, "B2GP-PLYP-D3(BJ) against ωB97M-V": {"on_each_member's_sign": {"agree": 3, "disagree": 0}, "on_each_pair's_order": {"agree": 3, "disagree": 0}, "mean_difference": -0.12, "mean_absolute_difference_as_percent_of_the_mean_size": 4.7, "mean_absolute_difference_in_changes_between_members_as_percent_of_their_mean_size": 9.2}, "CCSD(T) against ωB97M-V": {"on_each_member's_sign": {"agree": 3, "disagree": 0}, "on_each_pair's_order": {"agree": 3, "disagree": 0}, "mean_difference": 0.0267, "mean_absolute_difference_as_percent_of_the_mean_size": 3.3, "mean_absolute_difference_in_changes_between_members_as_percent_of_their_mean_size": 10.4}}}, {"quantity": "the peak of the total cross section for ionisation by electrons, in Å²", "methods_and_checks": ["The binary-encounter-Bethe (BEB) model, on PySCF's Hartree–Fock orbitals with its threshold moved to DFT's ionisation energy, or on G₀W₀'s levels from ωB97X-D3(BJ). Both have core potentials beyond Ne. On 1 measured peak cross section of a transition metal's compound, BEB on Hartree–Fock's levels is off by 0.30 Å² (2.0%), but that is too few to judge."], "members": [{"member": "OsCl", "BEB on Hartree–Fock's levels": 9.01, "BEB on G₀W₀'s levels": 11.1}, {"member": "OsCl3", "BEB on Hartree–Fock's levels": 13.4, "BEB on G₀W₀'s levels": 16.0}, {"member": "OsCl4", "note": "The methods disagree on the spin of OsCl4: the singlet is lower in B2GP-PLYP-D3(BJ), by up to 0.04 eV. The relaxed OsCl4 is taken as the quintet in every method.", "BEB on Hartree–Fock's levels": 16.0, "BEB on G₀W₀'s levels": 19.0}], "agreement": {"BEB on G₀W₀'s levels against BEB on Hartree–Fock's levels": {"on_each_member's_sign": {"agree": 3, "disagree": 0}, "on_each_pair's_order": {"agree": 3, "disagree": 0}, "mean_difference": 2.56, "mean_absolute_difference_as_percent_of_the_mean_size": 20.0, "mean_absolute_difference_in_changes_between_members_as_percent_of_their_mean_size": 13.0}}}, {"quantity": "the mean static electronic polarisability, in Å³", "methods_and_checks": ["ωB97M-V without its VV10 term, in PySCF, with all electrons in x2c-TZVPPall and diffuse functions. The polarisability is the electronic part alone, from the dipole in small static fields. The check that follows covers only the members that are marked as within it. On 16 measured polarisabilities (of hydrides, halides, three metallocenes and OsO4), ωB97M-V is off by a mean of 0.31 Å³ (3.6%), which passes the limit of 6% that was set beforehand, as do its trends."], "members": [{"member": "OsCl", "note": "It has no value, since the dipole didn't change linearly with the field."}, {"member": "OsCl3", "ωB97M-V": 12.6}, {"member": "OsCl4", "note": "The methods disagree on the spin of OsCl4: the singlet is lower in B2GP-PLYP-D3(BJ), by up to 0.04 eV. The relaxed OsCl4 is taken as the quintet in every method.", "ωB97M-V": 15.5}]}]}